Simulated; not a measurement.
{"formula": "Sc2RhCuIn4", "space_group": "Amm2", "property": "electric field gradients and quadrupole couplings", "method": {"name": "r²SCAN", "program": "dft", "known_error": "In our tests on 74 crystals, 83 quadrupole couplings of various elements lay typically 10% from the measured ones, and within 25% four times in five, though small ones can be far off."}, "notes": ["The gradients are for atoms at rest. Vzz is the tensor's principal value of largest size. A coupling is the size of eQVzz/h, for the isotope's tabulated quadrupole moment Q (Stone, IAEA, INDC(NDS)-0833, 2021). A site's number counts its element's sites in the structure's order.", "Spin–orbit coupling is left out, which can move the gradients at and beside In. In our tests it moved some heavy elements' by next to nothing, and Bi's in Bi₂Se₃ by over half."], "caution": "Some of these results are doubtful; see the notes after them.", "structure": {"cell": {"a": 7.336, "b": 4.263, "c": 10.171}, "sites": [["Sc", "2a", 0, 0, 0], ["Sc", "2b", 0.5, 0, 0.143], ["Rh", "2a", 0, 0, 0.2811], ["Cu", "2b", 0.5, 0, 0.8595], ["In", "4c", 0.2054, 0, 0.7081], ["In", "4c", 0.3006, 0, 0.4322]], "relaxed_in": "r²SCAN", "starting_structure": "a calculated one from the Open Quantum Materials Database"}, "values": {"sites": {"Sc1": {"Vzz_1e21_V_per_m2": -3.61, "asymmetry": 0.93, "isotope": "45Sc", "quadrupole_coupling_size_MHz": 19.2, "highest_NQR_line_MHz": 3.73}, "Sc2": {"Vzz_1e21_V_per_m2": 1.72, "asymmetry": 0.79, "isotope": "45Sc", "quadrupole_coupling_size_MHz": 9.16, "highest_NQR_line_MHz": 1.83}, "Rh": {"Vzz_1e21_V_per_m2": 4.18, "asymmetry": 0.17}, "Cu": {"Vzz_1e21_V_per_m2": 2.45, "asymmetry": 0.37, "Vzz_axis": "along a", "isotope": "63Cu", "quadrupole_coupling_size_MHz": 13.1, "highest_NQR_line_MHz": 6.67}, "In1": {"Vzz_1e21_V_per_m2": 10.7, "asymmetry": 0.26, "isotope": "115In", "quadrupole_coupling_size_MHz": 199, "highest_NQR_line_MHz": 33.0}, "In2": {"Vzz_1e21_V_per_m2": 5.36, "asymmetry": 0.87, "isotope": "115In", "quadrupole_coupling_size_MHz": 100.0, "highest_NQR_line_MHz": 15.6}}}, "ground_state": {"method": "r²SCAN", "program": "dft", "energy_above_hull_meV_per_atom": 43, "magnetic_order": "none"}, "notes_on_the_results": {"notes": ["By Löwdin's projections, Cu's d orbitals hold 9.72 electrons, and dxy + dx²−y² − (dxz + dyz)/2 − dz² is 0.00, with z along the axis of Vzz. These counts move charge from anions to cations, so they compare only between sites with like neighbours, and to about 0.03 electron. A positive imbalance makes Vzz more positive, but uneven p orbitals, which aren't counted, often outweigh it.", "At Sc1, Sc2, Rh, In1 and In2, a coarser mesh of k-points may change the gradient by up to a quarter, or by 0.04 × 10²¹ V/m² where it is small.", "Where the asymmetry is near 1, Vzz's sign and axis say little."]}, "run_times": {"this_property": ["r²SCAN single point with electric field gradients, 2 runs (8 atoms): 27 s (1,344 k-points) and 41 s (2,700 k-points) on 16 vCPUs (AMD EPYC).", "r²SCAN single point (8 atoms, 576 k-points): 47 s on 4 vCPUs (AMD EPYC).", "Together these used 21 vCPU-minutes."]}}